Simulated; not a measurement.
{"formula": "AmBrCl2", "space_group": "Pm", "property": "magnetic ground state among collinear orders", "method": {"name": "r²SCAN+rVV10", "program": "dft", "known_error": "On compounds of Ce, Yb and the actinides in our tests, it told rightly whether a magnet has a net moment or is an antiferromagnet in 29 of 41, and gave moments to 30 of 43 that have no magnetic order."}, "notes": ["The moments are spins alone, and a site's is that within a sphere whose radius is about 0.4 of its atom's shortest bond.", "A label such as Am1 counts that element's sites, in the structure's order.", "The values with spin–orbit coupling rest on a further run, with no atom moved and the spins started along c. All the others leave it out.", "Nearly all the compounds of Am from which the hull is built are copies of like elements' compounds, so a missing competing phase is likelier than usual.", "A partly filled 5f shell has several states in r²SCAN, and a calculation can end in one that is up to 0.1 eV per atom above the lowest, with another gap and another ranking of the magnetic orders. In our tests against measurement, r²SCAN bound trivalent americium too weakly, by about 0.8 eV for each Am atom, and tetravalent by 0.4. So it can make americium divalent where it really isn't.", "The moments on americium are the spins alone, without the orbital moment. In trivalent americium, the usual kind, the orbital moment cancels the spin, so americium may really have no moment.", "r²SCAN puts the filled 5f levels of americium too high and the empty ones too low, so the real gap may be much wider than r²SCAN's, as it was by 1.5 to 2 eV in our tests of three dioxides.", "The ground state's two gaps alone don't show whether spin–orbit coupling has inverted the bands.", "With spin–orbit coupling a gap in r²SCAN+rVV10 is usually too narrow, unless the bands are inverted, so it needn't be nearer the real one than the gap without."], "caution": "Some of these results are doubtful; see the notes after them.", "structure": {"cell": {"a": 7.398, "b": 4.277, "c": 7.526, "beta": 118.87}, "sites": [["Am", "1a", 0, 0, 0], ["Am", "1b", 0.3291, 0.5, 0.6668], ["Br", "1a", 0.0181, 0, 0.4132], ["Br", "1a", 0.5791, 0, 0.6109], ["Cl", "1a", 0.358, 0, 0.9397], ["Cl", "1b", 0.2637, 0.5, 0.2447], ["Cl", "1b", 0.7357, 0.5, 0.0118], ["Cl", "1b", 0.9773, 0.5, 0.7418]], "relaxed_in": "r²SCAN+rVV10", "starting_structure": "a guess, made by putting other elements into another crystal's structure, with its cell estimated from like compounds, by learned potentials and a fit to DFT's volumes"}, "values": {"magnetic_order": "ferromagnetic", "kind_of_order_is_decided_in_this_method": true, "net_moment_μB_per_formula_unit": 6.0, "magnetisation_T": 0.67, "site_moments_μB": {"Am1": 5.84, "Am2": 5.86, "Br1": -0.04, "Br2": -0.07, "Cl1": -0.03, "Cl2": -0.04, "Cl3": -0.04, "Cl4": -0.05}, "with_spin_orbit": {"sizes_of_spin_moments_μB": {"Am": 5.66}, "net_spin_moment_μB_per_formula_unit": 5.84}, "without_it_on_the_same_k_points": {"sizes_of_spin_moments_μB": {"Am": 5.85}, "net_spin_moment_μB_per_formula_unit": 6.0}, "list_of_orders": [{"order": "parallel spins", "energy_meV_per_magnetic_atom": 0}, {"order": "spins opposed in none of the Am1–Am1 pairs at 4.28 Å, all of the Am1–Am2 pairs at 4.76 Å, none at 4.85 Å and none at 4.89 Å", "energy_meV_per_magnetic_atom": 2.7}, {"order": "spins opposed in none of the Am1–Am1 pairs at 4.28 Å, half of the Am1–Am2 pairs at 4.76 Å, none at 4.85 Å and half at 4.89 Å", "energy_meV_per_magnetic_atom": 3.4}, {"order": "spins opposed in all of the Am1–Am1 pairs at 4.28 Å, half of the Am1–Am2 pairs at 4.76 Å, half at 4.85 Å and half at 4.89 Å", "energy_meV_per_magnetic_atom": 15.6}]}, "ground_state": {"method": "r²SCAN+rVV10", "program": "dft", "energy_above_hull_meV_per_atom": 5}, "notes_on_the_results": {"notes": ["By their coarse meshes of k-points, the list's energies can be several meV off.", "This is the lowest state found from 11 collinear starts. The list's distances and energies, per Am, are from rougher runs with fewer k-points, on the structure relaxed from parallel spins. With the full k-points, and relaxed only where that promised a gain, the best other state lies 2.7 meV per Am higher. The list leaves out further states, from +3.9 up."]}}